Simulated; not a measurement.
{"formula": "C14H12N2O3S", "space_group": "P-1", "property": "orbital make-up of the electronic states", "method": {"name": "r²SCAN+rVV10, with Löwdin's projections of the states", "program": "our DFT code", "known_error": "In our tests on 61 crystals, our DFT code and VASP agreed within 0.05 eV on a centre and 1 point on a share nine times in ten, but another choice of orbitals often changes a share by 10 to 60% of itself, and typically moves a centre by 0.1 eV, or by 0.3 for an early metal's d and 0.7 for a metal's p."}, "notes": ["Our DFT code projects the states on free atoms' orbitals, made orthogonal by Löwdin's method, and our own script averages over energy, so counts and shares are approximate.", "A shell's centre is the mean energy of the middle 80% of its filled states, over all its element's atoms, and its marks are the means around their 10% and 90% points. Its count includes its share of the bonds, so a formally empty shell has one too.", "Energies are from the valence-band top, and states are counted down to −12 eV. A shell may have gaps between its marks, so its centre is a mean and needn't be a level. Weight in a distant band can pull a mark far out, and the centre too.", "The shares of the highest filled and the lowest empty state are means over any states that are degenerate with them. Those within 0.3 eV can differ, since a flatter band nearby can outweigh that state.", "The rest of the states lies in shells that aren't named, such as most elements' outer s, or in no orbital, as between the atoms.", "The remaining notes are on the crystal's structure and ground state.", "In a crystal of molecules, the gap in r²SCAN+rVV10 was typically 35 to 45% narrower than by G₀W₀ in our tests."], "caution": "Some of these results are doubtful; see the notes after them.", "structure": {"cell": {"a": 4.864, "b": 11.148, "c": 11.802, "alpha": 75.4, "beta": 80.01, "gamma": 80.44}, "sites": [["C", "2i", 0.0118, 0.4627, 0.3108], ["C", "2i", 0.0132, 0.5836, 0.1107], ["C", "2i", 0.0496, 0.8996, 0.7235], ["C", "2i", 0.0566, 0.8499, 0.8439], ["C", "2i", 0.1327, 0.4828, 0.1922], ["C", "2i", 0.2007, 0.0007, 0.6706], ["C", "2i", 0.2193, 0.3369, 0.8543], ["C", "2i", 0.2095, 0.8973, 0.9089], ["C", "2i", 0.2176, 0.458, 0.6521], ["C", "2i", 0.3324, 0.3586, 0.7352], ["C", "2i", 0.3542, 0.0458, 0.7379], ["C", "2i", 0.3646, 0.9962, 0.8574], ["C", "2i", 0.3836, 0.1546, 0.55], ["C", "2i", 0.3867, 0.3985, 0.155], ["H", "2i", 0.0635, 0.2268, 0.1137], ["H", "2i", 0.0955, 0.3832, 0.3749], ["H", "2i", 0.1059, 0.1012, 0.419], ["H", "2i", 0.1038, 0.5995, 0.0183], ["H", "2i", 0.2045, 0.856, 1.0028], ["H", "2i", 0.3125, 0.2594, 0.9177], ["H", "2i", 0.3063, 0.474, 0.5598], ["H", "2i", 0.3833, 0.3032, 0.2079], ["H", "2i", 0.4036, 0.3976, 0.0617], ["H", "2i", 0.4496, 0.2245, 0.4727], ["H", "2i", 0.4219, 0.5693, 0.8328], ["H", "2i", 0.4877, 0.0316, 0.9066], ["O", "2i", 0.098, 0.1492, 0.3356], ["O", "2i", 0.2275, 0.8021, 0.2152], ["O", "2i", 0.2419, 0.6805, 0.4243], ["N", "2i", 0.2231, 0.0705, 0.555], ["N", "2i", 0.4757, 0.1444, 0.6568], ["S", "2i", 0.3789, 0.7417, 0.3121]], "relaxed_in": "r²SCAN+rVV10", "starting_structure": "a measured one from the Crystallography Open Database"}, "values": {"filled_shells": {"C 2p": {"electrons_per_atom": 2.8, "centre_eV": -5.41, "lower_mark_eV": -10.0, "upper_mark_eV": -1.5}, "H 1s": {"electrons_per_atom": 0.7, "centre_eV": -6.35, "lower_mark_eV": -10.6, "upper_mark_eV": -3.8}, "O 2p": {"electrons_per_atom": 4.7, "centre_eV": -4.8, "lower_mark_eV": -8.6, "upper_mark_eV": -2.8}, "N 2p": {"electrons_per_atom": 3.4, "centre_eV": -5.33, "lower_mark_eV": -10.4, "upper_mark_eV": -2.3}, "S 3p": {"electrons_per_atom": 1.4, "centre_eV": -8.24, "lower_mark_eV": -11.0, "upper_mark_eV": -5.2}}, "shares_within_0.3_eV_of_the_valence_band_top_percent": {"C 2p": 69, "O 2p": 20, "N 2p": 9, "the rest": 1}, "shares_within_0.3_eV_of_the_conduction_band_bottom_percent": {"C 2p": 72, "S 3p": 7, "N 2p": 6, "O 2p": 4, "H 1s": 3, "the rest": 9}, "shares_of_the_highest_filled_state_percent": {"C 2p": 68, "O 2p": 20, "N 2p": 10, "the rest": 1}, "shares_of_the_lowest_empty_state_percent": {"C 2p": 72, "S 3p": 7, "N 2p": 6, "O 2p": 3, "H 1s": 3, "the rest": 8}}, "ground_state": {"method": "r²SCAN+rVV10", "program": "our DFT code", "energy_above_hull_meV_per_atom": 237, "magnetic_order": "none"}, "notes_on_the_results": {"notes": ["What a shell has below the lowest energy that is counted, as in the 2s bands of N, O and F, is left out, so its count can be short. That limit may run through a band here, so the marks and centres of H 1s, N 2p and S 3p may depend on it."]}, "run_times": {"this_property": ["Our DFT code, r²SCAN+rVV10 single point with density of states (64 atoms, 54 k-points, 360-point k-mesh for the density of states): 4.2 min on 16 vCPUs (Intel Xeon)."]}}